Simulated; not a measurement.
{"material": "Sc(0001) on CaF₂(110) (fluorite structure)", "family": "metal films on oxides and halides", "design": {"metal": "Sc(0001)", "substrate": "CaF2(110)"}, "interface": "Sc(0001) on CaF₂(110) (fluorite structure)", "metal_structure": "hcp", "model": "A clean film on a clean face, at 0 K. It is strained to a common cell with at least six of its atoms to a layer, and never to a smaller one or a multiple of that, even where the two lattices match, so it usually meets the face at many different sites. The work of adhesion is the work to part them, or twice the metal's surface energy if that is less. The contact angle follows from it by the Young–Dupré equation.", "method": "r²SCAN+rVV10 with PAW at 450 eV, in the DFT code. The learned potential PET-MAD searched for the face's reconstruction and the film's placing, and DFT relaxed the lowest that it found, with the ceramic's lower half held and the film's outer layers rigid. There is no dipole correction. Each material's crystal and surface energy, and an insulator's band edges, were calculated once beforehand, and aren't among this design's timed runs.", "check_against_measurements": {"summary": "The work of adhesion was compared with published wetting, mostly read at second hand (Harding 1970, Ogino 1973, Li 1992, Gladkikh 2015, and others). Nearly all is of liquid drops, whose works were divided by 0.78, the median ratio of the liquids' measured tensions to the calculated surface energies. On 46 pairs, changes were 0.73 J/m² off, against 0.84 for predicting none, but changes of substrate alone were no better than predicting none, and Fe, Co and Ni on silica came out about 1 J/m² too low. So the least change is supported only for a change of metal. A single contact angle, fitted to all pairs, does better, at 0.60. Pairs that reacted in the laboratory were left out, though some are allowed here, such as Ti on MgO. The angle was not scored, and the height and the barrier are unchecked. Three pairs that were found later, on Y₂O₃ and BaTiO₃, were missed by 0.4 to 0.6 J/m², and leave those figures nearly as they are. Only 16 of the listed crystals were compared, so the rest are unchecked, as are films of Sb, Bi and compounds.", "properties": {"work of adhesion": {"bar": "missed, with an error in a change of 0.73 J/m² where at most 0.45 was allowed, and 73% of signs right where 80% were needed", "least_change_taken_as_resolved": "0.8 J/m²"}}, "failed": {"a work of adhesion's change between two substrates": "an error in a change of 0.68 J/m², against a bar of 0.45 and 0.60 for predicting no change"}}, "known_limit": "The work to part is the strained film's, while the metal's surface energy is the unstrained one. The contact angle, the cap on the work of adhesion and any interface energy therefore mix the two, and may be biased where the strain changes the film's area by over 5%, as it does in this cell. The size of that bias wasn't calculated.", "work_of_adhesion_J_per_m2": 0.97, "work_to_part_J_per_m2": 0.97, "work_to_part_before_sides_relax_J_per_m2": 1.45, "work_to_part_by_PET_MAD_J_per_m2": 1.02, "given_back_as_sides_relax_J_per_m2": {"film": 0.22, "ceramic": 0.26}, "contact_angle_degrees": 111, "metal_surface_energy_J_per_m2": 1.5, "ceramic_surface_energy_mean_of_both_faces_J_per_m2": 0.86, "first_layer_above_highest_ceramic_atom_angstrom": 2.37, "first_layer_to_nearest_ceramic_atom": {"Sc–F": {"least_angstrom": 2.13, "mean_angstrom": 2.83, "film_atoms": 12, "film_atoms_near_the_least": 8, "near_means_within_angstrom": 0.35}, "Sc–Ca": {"least_angstrom": 3.1, "mean_angstrom": 3.45, "film_atoms": 12, "film_atoms_near_the_least": 7, "near_means_within_angstrom": 0.35}}, "in_the_top_angstrom_of_a_cell_of_the_bare_face": "2 F and 1 Ca", "area_angstrom2": 103.7, "film_principal_strains": [-0.0384, -0.0578], "angle_as_laid_between_film_shortest_in_plane_bond_and_face_shortest_repeat_degrees": 25.2, "k_mesh": [3, 3, 1], "electron_barrier_with_HSE06_edges_eV": 2.0, "ceramic_HSE06_gap_on_its_mesh_eV": 9.53, "barrier_range_over_the_middle_atoms_eV": 0.8, "barrier_definition": "The bulk's HSE06 conduction edge, lined up on the electrostatic potential at the slab's middle atoms, less the slab's r²SCAN+rVV10 Fermi level. The range is the span of those atoms' line-ups. That span is between single sites of a thin, relaxed slab, and isn't the mean's error. In 173 test designs the innermost atoms alone moved the mean by at most about 0.25 eV.", "bulk_HSE06_and_r2SCAN_edges_seconds_on_16_CPUs": 4, "structure_relaxed_by_PET_MAD": {"cell_angstrom": [[-7.66, 5.416, 0.0], [-3.83, -10.832, 0.0], [0.0, 0.0, 29.506]], "elements": ["F", "F", "F", "F", "F", "F", "F", "F", "F", "F", "Ca", "Ca", "Ca", "Ca", "Ca", "F", "F", "F", "F", "F", "F", "F", "F", "F", "F", "Ca", "Ca", "Ca", "Ca", "Ca", "F", "F", "F", "F", "F", "F", "F", "F", "F", "F", "Ca", "Ca", "Ca", "Ca", "Ca", "F", "F", "F", "F", "F", "F", "F", "F", "F", "F", "Ca", "Ca", "Ca", "Ca", "Ca", "F", "F", "F", "F", "F", "F", "F", "F", "F", "F", "Ca", "Ca", "Ca", "Ca", "Ca", "Sc", "Sc", "Sc", "Sc", "Sc", "Sc", "Sc", "Sc", "Sc", "Sc", "Sc", "Sc", "Sc", "Sc", "Sc", "Sc", "Sc", "Sc", "Sc", "Sc", "Sc", "Sc", "Sc", "Sc", "Sc", "Sc", "Sc", "Sc", "Sc", "Sc", "Sc", "Sc", "Sc", "Sc", "Sc", "Sc", "Sc", "Sc", "Sc", "Sc", "Sc", "Sc", "Sc", "Sc", "Sc", "Sc", "Sc", "Sc"], "positions_angstrom": [[-5.745, -1.289, 5.501], [-9.575, -6.705, 5.501], [-1.915, -1.289, 5.501], [-5.745, -6.705, 5.501], [-9.575, -1.289, 5.501], [-5.745, -4.122, 5.5], [-5.745, 1.294, 5.5], [-1.915, -4.122, 5.5], [-1.915, 1.294, 5.5], [-9.575, -4.122, 5.5], [-7.66, -5.414, 5.657], [-7.66, 0.002, 5.657], [-3.83, -5.414, 5.657], [-3.83, 0.002, 5.657], [-3.83, -10.83, 5.657], [-7.66, -4.054, 7.443], [-7.66, 1.362, 7.443], [-3.83, -4.054, 7.443], [-3.83, 1.362, 7.443], [-3.83, -9.47, 7.443], [-7.66, -1.358, 7.443], [-7.66, 4.058, 7.443], [-3.83, -1.358, 7.443], [-7.66, -6.774, 7.443], [-3.83, -6.774, 7.443], [-5.745, -2.706, 7.361], [-5.745, 2.71, 7.361], [-1.915, -2.706, 7.361], [-5.745, -8.123, 7.361], [-9.574, -2.706, 7.361], [-5.745, -1.354, 9.341], [-5.745, 4.062, 9.341], [-1.915, -1.354, 9.341], [-5.745, -6.77, 9.341], [-9.574, -1.354, 9.341], [-5.745, -4.062, 9.341], [-5.745, 1.354, 9.341], [-1.915, -4.062, 9.341], [-1.915, 1.354, 9.341], [-9.574, -4.062, 9.341], [-7.66, -5.416, 9.342], [-7.66, 0.0, 9.342], [-3.83, -5.416, 9.342], [-3.83, 0.0, 9.342], [0.0, 0.0, 9.342], [-7.716, -4.048, 11.446], [-7.564, 1.33, 11.417], [-3.902, -4.034, 11.257], [-3.742, 1.374, 11.326], [-3.858, -9.502, 11.401], [-7.69, -1.365, 11.459], [-7.708, 4.002, 11.224], [-3.902, -1.384, 11.283], [-7.548, -6.74, 11.304], [-3.786, -6.797, 11.272], [-5.79, -2.705, 11.201], [-5.697, 2.744, 11.212], [-1.912, -2.736, 11.18], [-5.719, -8.096, 11.165], [-9.593, -2.725, 11.212], [-5.626, -1.206, 13.624], [-9.559, -6.655, 12.972], [-1.986, -1.492, 13.198], [-5.641, -6.958, 13.342], [-9.718, -1.19, 13.618], [-5.712, -4.17, 13.538], [-5.409, 1.507, 13.54], [-1.981, -4.014, 13.223], [-1.887, 1.084, 13.842], [-9.91, -4.085, 13.736], [-7.699, -5.468, 13.288], [-7.628, 0.048, 13.33], [-3.888, -5.395, 13.02], [-3.759, -0.038, 13.073], [-3.864, -11.056, 13.145], [-7.761, 0.753, 16.672], [-9.859, 2.57, 15.12], [-10.123, -0.779, 15.748], [-10.332, -4.052, 15.832], [-11.181, -6.994, 16.543], [-12.796, 4.283, 15.864], [-12.984, 1.091, 15.824], [-13.156, -1.989, 15.519], [-13.526, -5.051, 15.927], [-15.455, 2.884, 16.491], [-15.588, -0.582, 16.659], [-16.47, -3.42, 15.612], [-8.165, 2.415, 19.026], [-10.605, 4.174, 18.408], [-10.824, 1.061, 18.316], [-11.282, -2.135, 18.375], [-11.694, -5.168, 18.753], [-13.207, 5.978, 18.642], [-13.491, 2.805, 18.677], [-13.703, -0.291, 18.783], [-14.273, -3.347, 18.406], [-8.476, -0.87, 18.928], [-8.782, -4.02, 18.83], [-16.837, -1.753, 18.904], [-7.376, 0.704, 21.414], [-9.929, 2.51, 21.414], [-10.248, -0.65, 21.414], [-10.568, -3.809, 21.414], [-10.887, -6.968, 21.414], [-12.483, 4.315, 21.414], [-12.802, 1.156, 21.414], [-13.121, -2.004, 21.414], [-13.44, -5.163, 21.414], [-15.355, 2.961, 21.414], [-15.674, -0.198, 21.414], [-15.993, -3.358, 21.414], [-8.121, 2.359, 24.006], [-10.674, 4.165, 24.006], [-10.993, 1.005, 24.006], [-11.312, -2.154, 24.006], [-11.632, -5.314, 24.006], [-13.227, 5.97, 24.006], [-13.546, 2.811, 24.006], [-13.866, -0.349, 24.006], [-14.185, -3.508, 24.006], [-8.44, -0.8, 24.006], [-8.759, -3.96, 24.006], [-16.738, -1.703, 24.006]]}, "structure_relaxed_by_DFT": {"cell_angstrom": [[-7.66, 5.416, 0.0], [-3.83, -10.832, 0.0], [0.0, 0.0, 29.506]], "elements": ["F", "F", "F", "F", "F", "F", "F", "F", "F", "F", "Ca", "Ca", "Ca", "Ca", "Ca", "F", "F", "F", "F", "F", "F", "F", "F", "F", "F", "Ca", "Ca", "Ca", "Ca", "Ca", "F", "F", "F", "F", "F", "F", "F", "F", "F", "F", "Ca", "Ca", "Ca", "Ca", "Ca", "F", "F", "F", "F", "F", "F", "F", "F", "F", "F", "Ca", "Ca", "Ca", "Ca", "Ca", "F", "F", "F", "F", "F", "F", "F", "F", "F", "F", "Ca", "Ca", "Ca", "Ca", "Ca", "Sc", "Sc", "Sc", "Sc", "Sc", "Sc", "Sc", "Sc", "Sc", "Sc", "Sc", "Sc", "Sc", "Sc", "Sc", "Sc", "Sc", "Sc", "Sc", "Sc", "Sc", "Sc", "Sc", "Sc", "Sc", "Sc", "Sc", "Sc", "Sc", "Sc", "Sc", "Sc", "Sc", "Sc", "Sc", "Sc", "Sc", "Sc", "Sc", "Sc", "Sc", "Sc", "Sc", "Sc", "Sc", "Sc", "Sc", "Sc"], "positions_angstrom": [[-5.745, -1.289, 5.501], [-9.575, -6.705, 5.501], [-1.915, -1.289, 5.501], [-5.745, -6.705, 5.501], [-9.575, -1.289, 5.501], [-5.745, -4.122, 5.5], [-5.745, 1.294, 5.5], [-1.915, -4.122, 5.5], [-1.915, 1.294, 5.5], [-9.575, -4.122, 5.5], [-7.66, -5.414, 5.657], [-7.66, 0.002, 5.657], [-3.83, -5.414, 5.657], [-3.83, 0.002, 5.657], [-3.83, -10.83, 5.657], [-7.66, -4.054, 7.443], [-7.66, 1.362, 7.443], [-3.83, -4.054, 7.443], [-3.83, 1.362, 7.443], [-3.83, -9.47, 7.443], [-7.66, -1.358, 7.443], [-7.66, 4.058, 7.443], [-3.83, -1.358, 7.443], [-7.66, -6.774, 7.443], [-3.83, -6.774, 7.443], [-5.745, -2.706, 7.361], [-5.745, 2.71, 7.361], [-1.915, -2.706, 7.361], [-5.745, -8.123, 7.361], [-9.574, -2.706, 7.361], [-5.745, -1.354, 9.341], [-5.745, 4.062, 9.341], [-1.915, -1.354, 9.341], [-5.745, -6.77, 9.341], [-9.574, -1.354, 9.341], [-5.745, -4.062, 9.341], [-5.745, 1.354, 9.341], [-1.915, -4.062, 9.341], [-1.915, 1.354, 9.341], [-9.574, -4.062, 9.341], [-7.66, -5.416, 9.342], [-7.66, 0.0, 9.342], [-3.83, -5.416, 9.342], [-3.83, 0.0, 9.342], [0.0, 0.0, 9.342], [-7.711, -4.041, 11.36], [-7.595, 1.331, 11.316], [-3.89, -4.012, 11.169], [-3.774, 1.372, 11.216], [-3.856, -9.523, 11.296], [-7.695, -1.348, 11.369], [-7.734, 3.974, 11.147], [-3.873, -1.382, 11.199], [-7.509, -6.758, 11.243], [-3.809, -6.806, 11.212], [-5.801, -2.675, 11.319], [-5.702, 2.729, 11.231], [-1.919, -2.742, 11.188], [-5.717, -8.134, 11.263], [-9.601, -2.728, 11.384], [-5.655, -1.187, 13.362], [-9.547, -6.514, 12.736], [-2.006, -1.493, 13.131], [-5.628, -6.869, 13.274], [-9.682, -1.154, 13.385], [-5.713, -4.108, 13.323], [-5.461, 1.554, 13.352], [-2.012, -3.99, 13.152], [-1.902, 1.142, 13.482], [-9.9, -3.98, 13.484], [-7.699, -5.425, 13.22], [-7.617, 0.083, 13.263], [-3.881, -5.355, 12.925], [-3.783, -0.013, 12.98], [-3.866, -11.055, 13.069], [-7.776, 0.795, 16.582], [-9.85, 2.673, 14.983], [-10.097, -0.716, 15.561], [-10.307, -3.996, 15.578], [-11.259, -6.847, 16.472], [-12.842, 4.338, 15.737], [-13.026, 1.237, 15.657], [-13.085, -1.764, 15.42], [-13.562, -4.786, 15.712], [-15.497, 2.937, 16.539], [-15.624, -0.474, 16.539], [-16.614, -3.356, 15.443], [-8.163, 2.446, 18.991], [-10.532, 4.228, 18.152], [-10.801, 1.104, 18.116], [-11.18, -2.144, 18.113], [-11.688, -5.087, 18.768], [-13.189, 5.979, 18.535], [-13.45, 2.856, 18.65], [-13.604, -0.256, 18.687], [-14.269, -3.279, 18.331], [-8.483, -0.83, 18.94], [-8.742, -4.046, 18.832], [-16.841, -1.768, 18.841], [-7.355, 0.713, 21.35], [-9.908, 2.518, 21.35], [-10.227, -0.641, 21.35], [-10.546, -3.801, 21.35], [-10.866, -6.96, 21.35], [-12.461, 4.324, 21.35], [-12.78, 1.164, 21.35], [-13.1, -1.995, 21.35], [-13.419, -5.155, 21.35], [-15.334, 2.969, 21.35], [-15.653, -0.19, 21.35], [-15.972, -3.349, 21.35], [-8.1, 2.368, 23.942], [-10.653, 4.173, 23.942], [-10.972, 1.014, 23.942], [-11.291, -2.146, 23.942], [-11.61, -5.305, 23.942], [-13.206, 5.978, 23.942], [-13.525, 2.819, 23.942], [-13.844, -0.34, 23.942], [-14.164, -3.5, 23.942], [-8.419, -0.792, 23.942], [-8.738, -3.951, 23.942], [-16.717, -1.694, 23.942]]}, "notes_on_the_results": {"warnings": ["The ceramic's top, from which the height is taken, is at its highest F, and 0.30 Å above the bare face's. Of the atoms in its outer 1 Å, 6 of 10 F have risen by 0.14 to 0.30 Å, 2 of 5 Ca have risen by 0.19 to 0.24 Å and 1 of 10 F has sunk by 0.44 Å. The rest have kept their heights within 0.1 Å."]}, "run_times": ["search of a film's placings with PET-MAD (123 atoms): 157 s on 16 vCPUs (AMD EPYC).", "r²SCAN+rVV10 relaxation of a slab, 5 runs (48 to 123 atoms): 24 to 564 s each on 16 vCPUs (AMD EPYC).", "r²SCAN+rVV10 levels of a slab (123 atoms): 219 s on 16 vCPUs (Intel Xeon)."]}